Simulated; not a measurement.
{"formula": "Fe6GeB2", "space_group": "Immm", "property": "orbital make-up of the electronic states", "method": {"name": "r²SCAN, with Löwdin's projections of the states", "program": "our DFT code", "known_error": "In our tests on 61 crystals, our DFT code and VASP agreed within 0.05 eV on a centre and 1 point on a share nine times in ten, but another choice of orbitals often changes a share by 10 to 60% of itself, and typically moves a centre by 0.1 eV, or by 0.3 for an early metal's d and 0.7 for a metal's p."}, "notes": ["Our DFT code projects the states on free atoms' orbitals, made orthogonal by Löwdin's method, and our own script averages over energy, so counts and shares are approximate.", "A shell's centre is the mean energy of the middle 80% of its filled states, over all its element's atoms, and its marks are the means around their 10% and 90% points. Its count includes its share of the bonds, so a formally empty shell has one too.", "Energies are from the Fermi level, and states are counted down to −12 eV, or −17 for Ge 4s, Ge 4p and B 2p. A shell may have gaps between its marks, so its centre is a mean and needn't be a level. Weight in a distant band can pull a mark far out, and the centre too.", "Densities of states are of both spins, and are converged to about 5%, except beside narrow peaks and in dips. Those at the Fermi level are averaged over about 0.1 eV, so beside a steep edge they take in its tail.", "The rest of the states lies in shells that aren't named, such as most elements' outer s, or in no orbital, as between the atoms. Most metals' empty p shells aren't projected on, so their neighbours' counts and shares take in part of that weight.", "The remaining notes are on the crystal's structure and ground state.", "r²SCAN puts the magnetic metals Cr, Fe and Co too low in energy beside many of their compounds, so one that has been made can seem unstable, most of all where that element is among its competing phases.", "r²SCAN can give a metal moments that are too large, or that the real one lacks, and can choose the wrong order."], "values": {"filled_shells": {"Fe 3d": {"electrons_per_atom": 6.8, "centre_eV": -2.95, "lower_mark_eV": -5.3, "upper_mark_eV": -1.0}, "Ge 4s": {"electrons_per_atom": 1.4, "centre_eV": -10.27, "lower_mark_eV": -12.1, "upper_mark_eV": -4.8}, "Ge 4p": {"electrons_per_atom": 3.2, "centre_eV": -4.85, "lower_mark_eV": -7.5, "upper_mark_eV": -1.7}, "B 2p": {"electrons_per_atom": 2.8, "centre_eV": -5.07, "lower_mark_eV": -8.8, "upper_mark_eV": -1.8}}, "states_at_the_fermi_level_per_eV_per_atom": 0.56, "mean_states_per_eV_per_atom_in_ranges_from_the_fermi_level": {"−1.5 to 0 eV": 0.61, "−0.3 to 0 eV": 0.51, "0 to 0.3 eV": 0.58, "0 to 1.5 eV": 0.71}, "shares_at_the_fermi_level_percent": {"Fe 3d": 80, "B 2p": 7, "Ge 4p": 4, "Ge 4s": 1, "the rest": 8}, "states_at_the_fermi_level_per_eV_per_atom_of_its_element": {"Fe 3d": 0.67, "Ge 4s": 0.035, "Ge 4p": 0.22, "B 2p": 0.18}}, "structure": {"cell": {"a": 6.674, "b": 7.153, "c": 7.827}, "sites": [["Fe", "8l", 0, 0.2203, 0.2468], ["Fe", "8m", 0.3001, 0, 0.3198], ["Fe", "8n", 0.289, 0.1982, 0], ["Ge", "2a", 0, 0, 0], ["Ge", "2c", 0.5, 0.5, 0], ["B", "4g", 0, 0.3685, 0], ["B", "4j", 0.5, 0, 0.1124]], "relaxed_in": "r²SCAN", "starting_structure": "a calculated one from the Alexandria database"}, "ground_state": {"method": "r²SCAN", "program": "our DFT code", "energy_above_hull_meV_per_atom": 90, "magnetic_order": "ferromagnetic"}, "notes_on_the_results": {"notes": ["Within 1.5 eV of the Fermi level the density of states, per eV and atom and averaged over about 0.1 eV, is highest (1.10) at the lower end of that range. Within 1.5 eV of the Fermi level it is lowest (0.44) at −0.95 eV."]}, "run_times": {"this_property": ["Our DFT code, r²SCAN single point with density of states (18 atoms, 7×7×7 k-mesh, 14×14×14 k-mesh for the density of states, spin-polarised): 2.5 min on 16 vCPUs (AMD EPYC)."]}}